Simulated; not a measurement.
{"series": "exchange with a surface group, as the site's atoms change (reaction: H₂(g) + Cl* → H* + HCl(g); crystal: Ge; face: (001)-2×1; cover of the other sites: Cl)", "what_changes": "the site's atoms", "about": "These values are gathered from the members' own records, and the series may have further members that aren't given here. A pair of members is compared in the methods that have both. The methods disagree on it if two put it in opposite orders, each by more than any stated margin, and it's otherwise too close to tell if one is within that margin. Signs are counted likewise. A percentage is null where the mean size is within the margin. Agreement between methods doesn't show that they're right.", "quantities": [{"quantity": "the barrier from the lowest earlier minimum on the surface to the saddle, in eV", "methods_and_checks": ["Plane-wave PAW DFT on slabs in the DFT code, with no zero-point terms. A learned potential proposed the structures, r²SCAN+rVV10 converged them, and any other method is a single point on those. This sort of step hasn't been checked against measurements. Where 17 of our saddles' energies from the gas were set against experiments, mostly for small molecules on silicon and metals, r²SCAN+rVV10 was off by 0.38 eV on average (70% of their mean size), and too low in 16. On the same structures the error was 0.30 eV (55%) in rev-vdW-DF2, 0.28 eV (51%) in RPBE. RPBE has no dispersion term, so can put a state that dispersion binds, as it does a large adsorbed molecule, far too high. The methods' agreement is therefore also counted without it. A value “on a cluster” is a hybrid's on the slab, corrected to the named method on a cluster that is cut from it, and so isn't independent of that hybrid's."], "members": [{"member": "at a surface Ge atom", "r²SCAN+rVV10": 1.69, "CCSD(T) on a cluster": 1.87, "HSE06-D3(BJ)": 1.72, "rev-vdW-DF2": 1.63, "RPBE": 2.05, "ωB97M-V": 1.77}, {"member": "at a surface Sn atom next to Ge", "r²SCAN+rVV10": 1.62, "CCSD(T) on a cluster": 1.98, "HSE06-D3(BJ)": 1.71, "rev-vdW-DF2": 1.57, "RPBE": 1.68, "ωB97M-V": 1.94}], "agreement": {"margin": 0.03, "all methods but CCSD(T) on a cluster and RPBE": {"on_each_member's_sign": {"agree": 2, "disagree": 0}, "on_each_pair's_order": {"agree": 0, "disagree": 1}}, "all methods": {"on_each_member's_sign": {"agree": 2, "disagree": 0}, "on_each_pair's_order": {"agree": 0, "disagree": 1}}, "HSE06-D3(BJ) against r²SCAN+rVV10": {"on_each_member's_sign": {"agree": 2, "disagree": 0}, "on_each_pair's_order": {"agree": 0, "disagree": 0, "too_close_to_tell": 1}, "mean_difference": 0.06, "mean_absolute_difference_as_percent_of_the_mean_size": 3.6, "mean_absolute_difference_in_changes_between_members_as_percent_of_their_mean_size": 85.7}, "rev-vdW-DF2 against r²SCAN+rVV10": {"on_each_member's_sign": {"agree": 2, "disagree": 0}, "on_each_pair's_order": {"agree": 1, "disagree": 0}, "mean_difference": -0.055, "mean_absolute_difference_as_percent_of_the_mean_size": 3.3, "mean_absolute_difference_in_changes_between_members_as_percent_of_their_mean_size": 14.3}, "ωB97M-V against r²SCAN+rVV10": {"on_each_member's_sign": {"agree": 2, "disagree": 0}, "on_each_pair's_order": {"agree": 0, "disagree": 1}, "mean_difference": 0.2, "mean_absolute_difference_as_percent_of_the_mean_size": 12.1, "mean_absolute_difference_in_changes_between_members_as_percent_of_their_mean_size": 342.9}, "CCSD(T) on a cluster against r²SCAN+rVV10": {"on_each_member's_sign": {"agree": 2, "disagree": 0}, "on_each_pair's_order": {"agree": 0, "disagree": 1}, "mean_difference": 0.27, "mean_absolute_difference_as_percent_of_the_mean_size": 16.3, "mean_absolute_difference_in_changes_between_members_as_percent_of_their_mean_size": 257.1}, "RPBE against r²SCAN+rVV10": {"on_each_member's_sign": {"agree": 2, "disagree": 0}, "on_each_pair's_order": {"agree": 1, "disagree": 0}, "mean_difference": 0.21, "mean_absolute_difference_as_percent_of_the_mean_size": 12.7, "mean_absolute_difference_in_changes_between_members_as_percent_of_their_mean_size": 428.6}}}, {"quantity": "the largest rise on the whole way from the reactants to the products, any desorption included, in eV", "methods_and_checks": ["Plane-wave PAW DFT on slabs in the DFT code, with no zero-point terms. A learned potential proposed the structures, r²SCAN+rVV10 converged them, and any other method is a single point on those. This sort of step hasn't been checked against measurements. Where 17 of our saddles' energies from the gas were set against experiments, mostly for small molecules on silicon and metals, r²SCAN+rVV10 was off by 0.38 eV on average (70% of their mean size), and too low in 16. On the same structures the error was 0.30 eV (55%) in rev-vdW-DF2, 0.28 eV (51%) in RPBE. RPBE has no dispersion term, so can put a state that dispersion binds, as it does a large adsorbed molecule, far too high. The methods' agreement is therefore also counted without it. A value “on a cluster” is a hybrid's on the slab, corrected to the named method on a cluster that is cut from it, and so isn't independent of that hybrid's."], "members": [{"member": "at a surface Ge atom", "r²SCAN+rVV10": 1.69, "CCSD(T) on a cluster": 1.87, "HSE06-D3(BJ)": 1.72, "rev-vdW-DF2": 1.63, "RPBE": 2.05, "ωB97M-V": 1.77}, {"member": "at a surface Sn atom next to Ge", "r²SCAN+rVV10": 1.62, "CCSD(T) on a cluster": 1.98, "HSE06-D3(BJ)": 1.71, "rev-vdW-DF2": 1.57, "RPBE": 1.72, "ωB97M-V": 1.94}], "agreement": {"margin": 0.03, "all methods but CCSD(T) on a cluster and RPBE": {"on_each_member's_sign": {"agree": 2, "disagree": 0}, "on_each_pair's_order": {"agree": 0, "disagree": 1}}, "all methods": {"on_each_member's_sign": {"agree": 2, "disagree": 0}, "on_each_pair's_order": {"agree": 0, "disagree": 1}}, "HSE06-D3(BJ) against r²SCAN+rVV10": {"on_each_member's_sign": {"agree": 2, "disagree": 0}, "on_each_pair's_order": {"agree": 0, "disagree": 0, "too_close_to_tell": 1}, "mean_difference": 0.06, "mean_absolute_difference_as_percent_of_the_mean_size": 3.6, "mean_absolute_difference_in_changes_between_members_as_percent_of_their_mean_size": 85.7}, "rev-vdW-DF2 against r²SCAN+rVV10": {"on_each_member's_sign": {"agree": 2, "disagree": 0}, "on_each_pair's_order": {"agree": 1, "disagree": 0}, "mean_difference": -0.055, "mean_absolute_difference_as_percent_of_the_mean_size": 3.3, "mean_absolute_difference_in_changes_between_members_as_percent_of_their_mean_size": 14.3}, "ωB97M-V against r²SCAN+rVV10": {"on_each_member's_sign": {"agree": 2, "disagree": 0}, "on_each_pair's_order": {"agree": 0, "disagree": 1}, "mean_difference": 0.2, "mean_absolute_difference_as_percent_of_the_mean_size": 12.1, "mean_absolute_difference_in_changes_between_members_as_percent_of_their_mean_size": 342.9}, "CCSD(T) on a cluster against r²SCAN+rVV10": {"on_each_member's_sign": {"agree": 2, "disagree": 0}, "on_each_pair's_order": {"agree": 0, "disagree": 1}, "mean_difference": 0.27, "mean_absolute_difference_as_percent_of_the_mean_size": 16.3, "mean_absolute_difference_in_changes_between_members_as_percent_of_their_mean_size": 257.1}, "RPBE against r²SCAN+rVV10": {"on_each_member's_sign": {"agree": 2, "disagree": 0}, "on_each_pair's_order": {"agree": 1, "disagree": 0}, "mean_difference": 0.23, "mean_absolute_difference_as_percent_of_the_mean_size": 13.9, "mean_absolute_difference_in_changes_between_members_as_percent_of_their_mean_size": 371.4}}}, {"quantity": "the saddle's energy from the gas, in eV", "methods_and_checks": ["Plane-wave PAW DFT on slabs in the DFT code, with no zero-point terms. A learned potential proposed the structures, r²SCAN+rVV10 converged them, and any other method is a single point on those. This sort of step hasn't been checked against measurements. Where 17 of our saddles' energies from the gas were set against experiments, mostly for small molecules on silicon and metals, r²SCAN+rVV10 was off by 0.38 eV on average (70% of their mean size), and too low in 16. On the same structures the error was 0.30 eV (55%) in rev-vdW-DF2, 0.28 eV (51%) in RPBE. RPBE has no dispersion term, so can put a state that dispersion binds, as it does a large adsorbed molecule, far too high. The methods' agreement is therefore also counted without it. A value “on a cluster” is a hybrid's on the slab, corrected to the named method on a cluster that is cut from it, and so isn't independent of that hybrid's."], "members": [{"member": "at a surface Ge atom", "r²SCAN+rVV10": 1.66, "CCSD(T) on a cluster": 1.83, "HSE06-D3(BJ)": 1.67, "rev-vdW-DF2": 1.59, "RPBE": 2.06, "ωB97M-V": 1.73}, {"member": "at a surface Sn atom next to Ge", "r²SCAN+rVV10": 1.59, "CCSD(T) on a cluster": 1.93, "HSE06-D3(BJ)": 1.65, "rev-vdW-DF2": 1.54, "RPBE": 1.72, "ωB97M-V": 1.88}], "agreement": {"margin": 0.03, "all methods but CCSD(T) on a cluster and RPBE": {"on_each_member's_sign": {"agree": 2, "disagree": 0}, "on_each_pair's_order": {"agree": 0, "disagree": 1}}, "all methods": {"on_each_member's_sign": {"agree": 2, "disagree": 0}, "on_each_pair's_order": {"agree": 0, "disagree": 1}}, "HSE06-D3(BJ) against r²SCAN+rVV10": {"on_each_member's_sign": {"agree": 2, "disagree": 0}, "on_each_pair's_order": {"agree": 0, "disagree": 0, "too_close_to_tell": 1}, "mean_difference": 0.035, "mean_absolute_difference_as_percent_of_the_mean_size": 2.2, "mean_absolute_difference_in_changes_between_members_as_percent_of_their_mean_size": 71.4}, "rev-vdW-DF2 against r²SCAN+rVV10": {"on_each_member's_sign": {"agree": 2, "disagree": 0}, "on_each_pair's_order": {"agree": 1, "disagree": 0}, "mean_difference": -0.06, "mean_absolute_difference_as_percent_of_the_mean_size": 3.7, "mean_absolute_difference_in_changes_between_members_as_percent_of_their_mean_size": 28.6}, "ωB97M-V against r²SCAN+rVV10": {"on_each_member's_sign": {"agree": 2, "disagree": 0}, "on_each_pair's_order": {"agree": 0, "disagree": 1}, "mean_difference": 0.18, "mean_absolute_difference_as_percent_of_the_mean_size": 11.1, "mean_absolute_difference_in_changes_between_members_as_percent_of_their_mean_size": 314.3}, "CCSD(T) on a cluster against r²SCAN+rVV10": {"on_each_member's_sign": {"agree": 2, "disagree": 0}, "on_each_pair's_order": {"agree": 0, "disagree": 1}, "mean_difference": 0.255, "mean_absolute_difference_as_percent_of_the_mean_size": 15.7, "mean_absolute_difference_in_changes_between_members_as_percent_of_their_mean_size": 242.9}, "RPBE against r²SCAN+rVV10": {"on_each_member's_sign": {"agree": 2, "disagree": 0}, "on_each_pair's_order": {"agree": 1, "disagree": 0}, "mean_difference": 0.265, "mean_absolute_difference_as_percent_of_the_mean_size": 16.3, "mean_absolute_difference_in_changes_between_members_as_percent_of_their_mean_size": 385.7}}}, {"quantity": "the adsorption energy, in eV", "methods_and_checks": ["Plane-wave PAW DFT on slabs in the DFT code, with no zero-point terms. A learned potential proposed the structures, r²SCAN+rVV10 converged them, and any other method is a single point on those. This sort of step hasn't been checked against measurements. Where 17 of our saddles' energies from the gas were set against experiments, mostly for small molecules on silicon and metals, r²SCAN+rVV10 was off by 0.38 eV on average (70% of their mean size), and too low in 16. On the same structures the error was 0.30 eV (55%) in rev-vdW-DF2, 0.28 eV (51%) in RPBE. RPBE has no dispersion term, so can put a state that dispersion binds, as it does a large adsorbed molecule, far too high. The methods' agreement is therefore also counted without it. A value “on a cluster” is a hybrid's on the slab, corrected to the named method on a cluster that is cut from it, and so isn't independent of that hybrid's."], "members": [{"member": "at a surface Ge atom", "r²SCAN+rVV10": -0.03, "CCSD(T) on a cluster": -0.04, "HSE06-D3(BJ)": -0.05, "rev-vdW-DF2": -0.03, "RPBE": 0.02, "ωB97M-V": -0.04}, {"member": "at a surface Sn atom next to Ge", "r²SCAN+rVV10": -0.03, "CCSD(T) on a cluster": -0.05, "HSE06-D3(BJ)": -0.06, "rev-vdW-DF2": -0.03, "RPBE": 0.03, "ωB97M-V": -0.05}], "agreement": {"margin": 0.03, "all methods but CCSD(T) on a cluster and RPBE": {"on_each_member's_sign": {"agree": 0, "disagree": 0, "too_close_to_tell": 2}, "on_each_pair's_order": {"agree": 0, "disagree": 0, "too_close_to_tell": 1}}, "all methods": {"on_each_member's_sign": {"agree": 0, "disagree": 0, "too_close_to_tell": 2}, "on_each_pair's_order": {"agree": 0, "disagree": 0, "too_close_to_tell": 1}}, "HSE06-D3(BJ) against r²SCAN+rVV10": {"on_each_member's_sign": {"agree": 0, "disagree": 0, "too_close_to_tell": 2}, "on_each_pair's_order": {"agree": 0, "disagree": 0, "too_close_to_tell": 1}, "mean_difference": -0.025, "mean_absolute_difference_as_percent_of_the_mean_size": null, "mean_absolute_difference_in_changes_between_members_as_percent_of_their_mean_size": null}, "rev-vdW-DF2 against r²SCAN+rVV10": {"on_each_member's_sign": {"agree": 0, "disagree": 0, "too_close_to_tell": 2}, "on_each_pair's_order": {"agree": 0, "disagree": 0, "too_close_to_tell": 1}, "mean_difference": 0.0, "mean_absolute_difference_as_percent_of_the_mean_size": null, "mean_absolute_difference_in_changes_between_members_as_percent_of_their_mean_size": null}, "ωB97M-V against r²SCAN+rVV10": {"on_each_member's_sign": {"agree": 0, "disagree": 0, "too_close_to_tell": 2}, "on_each_pair's_order": {"agree": 0, "disagree": 0, "too_close_to_tell": 1}, "mean_difference": -0.015, "mean_absolute_difference_as_percent_of_the_mean_size": null, "mean_absolute_difference_in_changes_between_members_as_percent_of_their_mean_size": null}, "CCSD(T) on a cluster against r²SCAN+rVV10": {"on_each_member's_sign": {"agree": 0, "disagree": 0, "too_close_to_tell": 2}, "on_each_pair's_order": {"agree": 0, "disagree": 0, "too_close_to_tell": 1}, "mean_difference": -0.015, "mean_absolute_difference_as_percent_of_the_mean_size": null, "mean_absolute_difference_in_changes_between_members_as_percent_of_their_mean_size": null}, "RPBE against r²SCAN+rVV10": {"on_each_member's_sign": {"agree": 0, "disagree": 0, "too_close_to_tell": 2}, "on_each_pair's_order": {"agree": 0, "disagree": 0, "too_close_to_tell": 1}, "mean_difference": 0.055, "mean_absolute_difference_as_percent_of_the_mean_size": null, "mean_absolute_difference_in_changes_between_members_as_percent_of_their_mean_size": null}}}, {"quantity": "the reaction energy, in eV", "methods_and_checks": ["Plane-wave PAW DFT on slabs in the DFT code, with no zero-point terms. A learned potential proposed the structures, r²SCAN+rVV10 converged them, and any other method is a single point on those. This sort of step hasn't been checked against measurements. Where 17 of our saddles' energies from the gas were set against experiments, mostly for small molecules on silicon and metals, r²SCAN+rVV10 was off by 0.38 eV on average (70% of their mean size), and too low in 16. On the same structures the error was 0.30 eV (55%) in rev-vdW-DF2, 0.28 eV (51%) in RPBE. RPBE has no dispersion term, so can put a state that dispersion binds, as it does a large adsorbed molecule, far too high. The methods' agreement is therefore also counted without it. A value “on a cluster” is a hybrid's on the slab, corrected to the named method on a cluster that is cut from it, and so isn't independent of that hybrid's."], "members": [{"member": "at a surface Ge atom", "r²SCAN+rVV10": 0.55, "CCSD(T) on a cluster": 0.43, "HSE06-D3(BJ)": 0.52, "rev-vdW-DF2": 0.58, "RPBE": 0.34, "ωB97M-V": 0.45}, {"member": "at a surface Sn atom next to Ge", "r²SCAN+rVV10": 0.73, "CCSD(T) on a cluster": 0.61, "HSE06-D3(BJ)": 0.67, "rev-vdW-DF2": 0.72, "RPBE": 0.53, "ωB97M-V": 0.6}], "agreement": {"margin": 0.03, "all methods but CCSD(T) on a cluster and RPBE": {"on_each_member's_sign": {"agree": 2, "disagree": 0}, "on_each_pair's_order": {"agree": 1, "disagree": 0}}, "all methods": {"on_each_member's_sign": {"agree": 2, "disagree": 0}, "on_each_pair's_order": {"agree": 1, "disagree": 0}}, "HSE06-D3(BJ) against r²SCAN+rVV10": {"on_each_member's_sign": {"agree": 2, "disagree": 0}, "on_each_pair's_order": {"agree": 1, "disagree": 0}, "mean_difference": -0.045, "mean_absolute_difference_as_percent_of_the_mean_size": 7.0, "mean_absolute_difference_in_changes_between_members_as_percent_of_their_mean_size": 16.7}, "rev-vdW-DF2 against r²SCAN+rVV10": {"on_each_member's_sign": {"agree": 2, "disagree": 0}, "on_each_pair's_order": {"agree": 1, "disagree": 0}, "mean_difference": 0.01, "mean_absolute_difference_as_percent_of_the_mean_size": 3.1, "mean_absolute_difference_in_changes_between_members_as_percent_of_their_mean_size": 22.2}, "ωB97M-V against r²SCAN+rVV10": {"on_each_member's_sign": {"agree": 2, "disagree": 0}, "on_each_pair's_order": {"agree": 1, "disagree": 0}, "mean_difference": -0.115, "mean_absolute_difference_as_percent_of_the_mean_size": 18.0, "mean_absolute_difference_in_changes_between_members_as_percent_of_their_mean_size": 16.7}, "CCSD(T) on a cluster against r²SCAN+rVV10": {"on_each_member's_sign": {"agree": 2, "disagree": 0}, "on_each_pair's_order": {"agree": 1, "disagree": 0}, "mean_difference": -0.12, "mean_absolute_difference_as_percent_of_the_mean_size": 18.8, "mean_absolute_difference_in_changes_between_members_as_percent_of_their_mean_size": 0.0}, "RPBE against r²SCAN+rVV10": {"on_each_member's_sign": {"agree": 2, "disagree": 0}, "on_each_pair's_order": {"agree": 1, "disagree": 0}, "mean_difference": -0.205, "mean_absolute_difference_as_percent_of_the_mean_size": 32.0, "mean_absolute_difference_in_changes_between_members_as_percent_of_their_mean_size": 5.6}}}]}